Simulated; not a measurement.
{"formula": "HfVSi", "space_group": "P4/nmm", "property": "Raman spectrum", "method": {"name": "harmonic modes at Γ, from force constants by perturbation theory in r²SCAN", "program": "The DFT code, with our own scripts for the modes and their symmetries", "known_error": "In our tests on 8 metals, half of 23 measured Raman lines were met within 2.1%, but three were 13 to 15% off."}, "notes": ["Only a few kinds of bond are examined in naming a mode's motion, so it may also stretch others.", "The lines' areas aren't calculated.", "The k-points can move a metal's low modes far: in our tests a denser mesh raised one by half in one metal, and made a large imaginary one real in another.", "The values leave out spin–orbit coupling."], "caution": "Some of these results are doubtful; see the notes after them.", "values": {"lines_allowed_by_symmetry": 6, "strongest_line_cm-1": null, "strongest_line_percent_of_area": null, "strongest_line_efficiency_1e-9_per_cm_per_sr": null, "total_efficiency_1e-9_per_cm_per_sr": null, "lines": [{"frequency_cm-1": 116, "symmetry": "Eg", "kinetic_energy_and_motion": "Hf 92%"}, {"frequency_cm-1": 150, "symmetry": "A1g", "kinetic_energy_and_motion": "Hf 100%"}, {"frequency_cm-1": 294, "symmetry": "Eg", "kinetic_energy_and_motion": "V 75%, Si 20%"}, {"frequency_cm-1": 329, "symmetry": "B1g", "kinetic_energy_and_motion": "V 100%; stretches V–Si"}, {"frequency_cm-1": 355, "symmetry": "A1g", "kinetic_energy_and_motion": "Si 100%; stretches V–Si and Hf–Si"}, {"frequency_cm-1": 377, "symmetry": "Eg", "kinetic_energy_and_motion": "Si 73%, V 24%; stretches Hf–Si and V–Si"}], "optical_modes_by_where_symmetry_allows_them": {"Raman": "2A1g + B1g + 3Eg", "infrared": "2A2u + 2Eu"}}, "structure": {"origin_choice": 2, "cell": {"a": 3.645, "c": 7.151}, "sites": [["Hf", "2c", 0.25, 0.25, 0.3607], ["V", "2a", 0.75, 0.25, 0], ["Si", "2c", 0.25, 0.25, 0.753]], "relaxed_in": "r²SCAN", "starting_structure": "a calculated one from the Materials Project"}, "ground_state": {"method": "r²SCAN", "program": "dft", "energy_above_hull_meV_per_atom": 0, "magnetic_order": "none"}, "notes_on_the_results": {"notes": ["In r²SCAN the crystal has no gap, so any laser would be in resonance.", "A separate calculation of its harmonic spectrum, by frozen waves, found no imaginary mode at its own wavevectors.", "The remaining notes are on the crystal's structure and ground state.", "Learned potentials relaxed some other structures of this formula and put them higher, and DFT didn't calculate them, so one may still be lower."]}, "run_times": {"this_property": ["r²SCAN DFPT Γ-point phonons with their ground state (6 atoms, 968 k-points): 3.2 min on 16 vCPUs (AMD EPYC)."]}}